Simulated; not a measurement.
{"formula": "Ca2ZrTiSi2O10", "space_group": "P-1", "property": "point defect", "of": {"defect": "F on O's site", "site": ["O", "2i", 0.3894, 0.2396, 0.5691]}, "method": {"name": "HSE06 supercell at one k-point, with the atoms held where r²SCAN left them after a search in PBEsol, and corrected for its size", "program": "VASP 6.6.1, with our DFT code for the band gap and the permittivities, and pydefect 0.10.1 for the correction"}, "notes": ["Only the nearest neighbours are listed, so longer bonds may be left out.", "In such a compound of Ti, HSE06's gap may be too wide as well as too narrow, and the levels' depths err with it.", "The remaining notes are on the crystal's structure and ground state.", "In a wide-gap oxide of Ti, V, Nb, Ta, Mo or W, the gap in r²SCAN is typically 0 to 15% below the measured edge of absorption, by our tests."], "caution": "Some of these results are doubtful; see the notes after them.", "values": {"host_band_gap_eV": 5.01, "stable_charges": [1, 0], "further_charges_may_be_stable": true, "transition_levels": [{"charges": "+1/0", "above_valence_band_eV": 4.0, "below_conduction_band_eV": 1.02}]}, "structure": {"cell": {"a": 5.415, "b": 5.583, "c": 7.252, "alpha": 104.26, "beta": 102.65, "gamma": 106.41}, "sites": [["Ca", "2i", 0.3373, 0.6684, 0.7041], ["Zr", "1a", 0, 0, 0], ["Ti", "1b", 0, 0, 0.5], ["Si", "2i", 0.323, 0.6858, 0.2556], ["O", "2i", 0.0876, 0.9294, 0.7379], ["O", "2i", 0.0943, 0.6815, 0.3733], ["O", "2i", 0.2724, 0.3915, 0.1113], ["O", "2i", 0.323, 0.8888, 0.1289], ["O", "2i", 0.3894, 0.2396, 0.5691]], "relaxed_in": "r²SCAN", "starting_structure": "a calculated one from the Materials Project"}, "ground_state": {"method": "r²SCAN", "program": "our DFT code", "energy_above_hull_meV_per_atom": 10, "magnetic_order": "none"}, "notes_on_the_results": {"notes": ["Charges from +1 to −1 were calculated, in a supercell of 80 atoms whose images lie 10.2 Å apart. There, at one mean-value k-point, away from Γ, VASP relaxed twelve defect structures with PBEsol, and then, with r²SCAN, the best at each charge that the defect held. A relaxation stops, often at its first step in the second functional, once it is predicted to gain under 4 meV more in the first or 8 meV in the second, and that gain is counted. One that runs out of steps may have up to 50 meV left. The size correction (after Kumagai and Oba) uses a static permittivity of 12 to 28 by axis. Of three sites it is on the one that is lowest at a charge of +1, by 0.06 and 0.22 eV in PBEsol. Its other charges were started only there, and on another site its levels may differ. Of the five sites that O has, only three were calculated.", "VASP then ran HSE06 on two of the defect's structures and on the perfect cell, with the atoms held. Those are the states that were stable in r²SCAN or might become so, and the hybrid hasn't tested any other charge. The valence-band top is the perfect cell's highest level, moved by r²SCAN's step from its k-point to the true top, and the gap of 5.0 eV is HSE06's by our DFT code.", "As the Fermi level rises through the gap, the defect's charge goes from +1 to 0. (+1/0) lies 4.00 eV above the valence-band top and 1.02 eV below the conduction-band bottom. No negative state was found to be stable in the gap (but no starting structure put a second electron into the first one's distortion).", "Counting from the valence-band top, the study from r²SCAN's energies, in the same gap, has (+1/0) at 3.80 eV. That study's energy at a charge of 0 isn't plain r²SCAN's, whose self-interaction tends to spread a carrier. The trapped electron's energy is taken from its orbital, as calculated in the same structure without that carrier.", "At a charge of +1, it has 1 Si at 1.70 Å, 1 Ti at 2.34 Å and 1 Ca at 2.57 Å, where O had 1 Si at 1.65 Å, 1 Ti at 2.02 Å and 1 Ca at 2.47 Å. At a charge of 0, with one unpaired electron and 94% of the atoms' spin on one Ti, it has 1 Si at 1.70 Å, 1 Ti at 2.30 Å and 1 Ca at 2.58 Å, where O had 1 Si at 1.65 Å, 1 Ti at 2.02 Å and 1 Ca at 2.47 Å.", "With self-interaction taken out, the study in r²SCAN traps an electron 1.22 eV from the conduction-band bottom, at a charge of 0. Methods can differ by half an eV or more on such a carrier, even on one structure.", "At a charge of −1 the extra electrons spread widely from each of the search's usual starting structures that settled in PBEsol, whose conduction band lies too low. A DX centre isn't ruled out."], "on_the_method": {"known_error": "Twenty donors' levels were 0.13 eV from measured ones on average, but the eight deeper than 0.1 eV were 0.3 off and the worst 1.2."}}, "run_times": {"this_property": ["Our DFT code, r²SCAN single point (16 atoms, 60 k-points): 15 s on 4 vCPUs (Intel Xeon).", "Our DFT code, HSE06 single point with band energies (16 atoms, 36 k-points, bands at 2 k-points): 55 s on 16 vCPUs (AMD EPYC).", "Our DFT code, r²SCAN single point with band energies (16 atoms, 120 k-points, bands at 4 k-points): 9 s on 16 vCPUs (AMD EPYC).", "Our DFT code, r²SCAN DFPT Γ-point phonons, permittivity and Born charges with their ground state (16 atoms, 60 k-points, further k-points of its own for the field's response): 39 s on 16 vCPUs (AMD EPYC).", "pydefect, finite-size charge corrections, 15 runs: 2 to 3 s each on 4 vCPUs, summing to 32 s.", "Its runs, timed or not, include those on the perfect crystal, and the semilocal search for the defect's structures."]}}